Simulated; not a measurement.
{"material": "amorphous SiO₂/largely crystalline HfO₂ with an oxide layer of 75% La and 25% Al", "family": "dipole layers between amorphous silica and largely crystalline hafnia", "design": {"dopant": "La", "codopant": "Al", "share": 25}, "added_cations_1e14_per_cm2": {"Al": 1.81, "La": 5.44}, "method": "Learned potentials made this structure. NEP89 quenched the two films, and PET-MAD relaxed them, and then, with every mass set to 25 u, melted the middle of the stack at 5000 K, held it at 3200 K for 4.5 ps, cooled it to 1400 K in 9 ps and then to 100 K, and relaxed it. r²SCAN at 500 eV (PAW, Γ point, dipole correction) then relaxed it for up to 12 steps, towards 0.12 eV/Å. Atoms tagged 0 stayed where the potentials put them, and those tagged 2 moved as one body. The undoped stacks' and crystalline oxides' values were calculated beforehand in the DFT code, with the same PAW files. A threshold shift is the vacuum step of a blank, which is the same stack with a layer of HfO₂, less this stack's.", "check_against_measurements": "This method missed its check: for six elements, differences between mean shifts were 0.32 V off, where 0.25 was allowed and predicting no change gives 0.44. That supports a large change's direction, and not its size. The other quantities are unchecked. Measured with Al alone, in other stacks: +40 mV for each 10¹⁴/cm² (Suarez-Segovia et al., IEEE Electron Device Letters), and +0.12 V for 0.56 nm of its oxide (Zheng et al., IEEE Transactions on Electron Devices, 2022).", "limits": "There is no silicon channel, gate metal or fixed charge, and the layer was put at the interface by hand. The potentials have no explicit long-range electrostatics. PET-MAD's energies favour large dipoles more than r²SCAN's do, so it probably exaggerates differences between layers. The slab's free faces can set its gap. The melt's height is fixed by an assumed volume for each oxide, which the added thickness mostly repeats.", "note": "This is one small glass. Its step scatters from glass to glass by 0.6 to 1.2 V, depending on the layer, so only the mean of many is a prediction. A state's shares are as the DFT code divides it among the atoms, and another division would give other shares.", "zero_of_the_shifts": "The blank only adds HfO₂ to HfO₂, which should shift nothing, yet its vacuum step lies 0.26 ± 0.05 V from that of the stack with no layer, for an unknown cause. So the zero of these shifts is unsure by about that much, and those from the blank were mostly more negative than the measured ones.", "threshold_shift_of_all_cells_V": {"mean": -0.486, "standard_error": 0.073, "cells": 128, "mean_from_the_stack_with_no_layer": -0.221}, "r2SCAN": {"vacuum_step_hafnia_less_silica_eV": 0.09, "slab_gap_eV": 3.941, "highest_filled_state_shares": {"O": 0.95, "Si": 0.0, "Hf": 0.05, "La": 0.0, "Al": 0.0}, "lowest_empty_state_shares": {"O": 0.63, "Si": 0.12, "Hf": 0.05, "La": 0.2, "Al": 0.01}, "threshold_shift_V": -1.75, "largest_force_left_eV_per_angstrom": 0.109, "dopants": {"Al": {"effective_coordination_number": 3.95, "oxygen_bond_angstrom": 1.76, "share_of_its_oxygens_on_Si": 0.38, "share_of_its_oxygens_on_Hf": 0.5}, "La": {"effective_coordination_number": 5.37, "oxygen_bond_angstrom": 2.424, "share_of_its_oxygens_on_Si": 0.35, "share_of_its_oxygens_on_Hf": 0.62}}, "Si_O_Si_bridges": 44, "oxygens_on_one_Si": 8, "O_O_bonds": 0}, "structure_from_the_learned_potentials": {"cell_angstrom": [10.5, 10.5, 29.0], "elements": "O O O O O O Si O O O O Si O Si O O O O O O Si Si O O O Si O O Si Si O O Si O O O Si Si O O O Si O Si O Si O O O O O Si Si Si O O Si Si O Si O Si O Si O O O Si O O O Si O Hf Hf O O Hf O Hf Hf O O Hf O O Hf O O O O O Hf Hf Hf O O O O O O Hf O Hf O O O Hf O Hf O Hf Hf Hf O O Hf O O O O O O Hf O O O O O O O O Hf O O O Hf Hf O O Hf Hf O O O La O O O O La La Al Al O O La O O La O O O La", "tags": "01110010100100101010101110010100001011001011010001100111001001001101110112221122112222222111111122212222122211122111112121111222112112212122211111111111111111111111", "positions_angstrom": [[5.513, 0.102, 5.413], [9.454, 0.643, 9.602], [0.347, 6.066, 12.808], [7.318, 5.552, 14.064], [1.048, 9.253, 6.176], [4.401, 6.578, 8.301], [4.36, 3.663, 9.547], [0.268, 1.223, 5.372], [5.655, 1.637, 13.038], [9.171, 1.807, 7.358], [7.974, 6.078, 5.243], [1.97, 0.67, 11.812], [6.774, 4.021, 6.222], [9.333, 6.546, 7.985], [7.237, 3.437, 11.716], [2.059, 8.61, 8.49], [8.441, 8.856, 10.451], [5.366, 3.629, 8.303], [9.218, 6.543, 9.589], [2.837, 3.448, 8.863], [5.198, 7.629, 9.205], [8.251, 4.642, 6.022], [5.419, 6.616, 12.484], [8.053, 6.578, 11.852], [3.011, 0.658, 13.025], [6.03, 10.327, 8.427], [4.247, 4.987, 6.259], [6.704, 0.19, 9.885], [10.263, 1.562, 8.51], [2.49, 8.539, 10.056], [8.074, 7.434, 7.43], [4.642, 2.486, 6.004], [9.298, 1.867, 5.738], [9.106, 3.44, 5.3], [9.583, 2.071, 13.78], [2.879, 0.58, 5.912], [5.796, 2.848, 11.985], [1.519, 6.016, 11.746], [4.71, 0.629, 7.886], [7.489, 8.835, 5.317], [1.98, 2.125, 11.041], [4.408, 0.924, 6.296], [1.691, 7.336, 10.79], [9.579, 0.583, 13.117], [7.22, 0.104, 7.373], [4.418, 5.403, 12.049], [5.75, 8.758, 8.19], [9.016, 5.047, 7.411], [2.831, 7.26, 6.356], [0.452, 0.401, 12.293], [2.275, 9.979, 10.733], [1.318, 0.357, 6.292], [1.547, 7.996, 7.082], [1.618, 3.297, 9.983], [2.945, 5.816, 12.54], [1.316, 4.677, 10.787], [7.268, 7.373, 5.997], [4.265, 6.544, 6.679], [6.523, 7.057, 9.917], [5.257, 3.793, 6.691], [1.049, 0.831, 7.829], [6.951, 6.731, 13.071], [5.643, 7.14, 6.037], [7.098, 10.354, 5.761], [4.388, 5.053, 10.454], [4.117, 8.263, 10.244], [0.276, 7.023, 7.365], [8.256, 10.469, 10.452], [4.856, 4.025, 12.802], [0.241, 2.922, 9.227], [8.124, 0.929, 5.1], [8.044, 7.307, 10.407], [1.272, 1.644, 18.492], [0.332, 1.834, 23.47], [0.332, 7.089, 23.468], [5.584, 2.987, 23.891], [4.365, 0.189, 15.351], [5.09, 2.653, 17.945], [9.086, 8.239, 23.893], [9.083, 9.674, 22.364], [0.246, 0.398, 19.655], [8.967, 9.696, 20.131], [2.077, 8.237, 23.894], [7.332, 7.09, 23.473], [7.331, 0.585, 21.883], [3.831, 0.585, 21.881], [2.082, 4.423, 22.371], [5.582, 8.238, 23.9], [9.082, 5.796, 23.842], [5.677, 4.865, 20.268], [6.885, 2.357, 18.915], [3.469, 7.52, 19.265], [5.596, 9.822, 16.777], [3.396, 7.285, 17.119], [7.246, 0.463, 19.625], [9.042, 4.525, 20.23], [7.335, 3.311, 22.077], [3.832, 5.836, 21.886], [0.335, 5.828, 21.888], [7.44, 9.902, 17.931], [0.334, 3.302, 22.079], [3.831, 7.087, 23.472], [5.579, 0.547, 23.838], [2.081, 9.672, 22.363], [1.278, 2.578, 15.739], [0.332, 8.552, 22.07], [2.085, 5.794, 23.843], [5.584, 4.427, 22.367], [9.09, 7.073, 20.02], [3.858, 9.523, 19.585], [7.129, 7.309, 18.409], [5.582, 9.675, 22.369], [9.086, 4.425, 22.37], [7.439, 5.885, 19.756], [4.727, 5.824, 17.817], [7.685, 4.776, 18.057], [1.93, 3.394, 17.609], [5.725, 9.616, 20.313], [2.08, 2.984, 23.899], [5.559, 3.424, 16.2], [3.832, 3.31, 22.082], [3.61, 3.624, 18.853], [1.978, 5.027, 20.192], [3.889, 5.509, 19.671], [3.525, 9.392, 17.618], [9.081, 0.544, 23.837], [3.833, 8.558, 22.084], [0.331, 0.578, 21.885], [1.984, 8.1, 15.897], [9.132, 1.626, 19.706], [7.331, 5.837, 21.889], [0.038, 9.77, 17.987], [8.957, 8.361, 18.363], [9.082, 2.986, 23.896], [5.58, 5.796, 23.841], [5.113, 7.913, 16.166], [7.332, 1.841, 23.466], [0.14, 5.733, 19.649], [7.331, 8.559, 22.082], [2.081, 0.542, 23.835], [3.831, 1.837, 23.467], [8.819, 3.131, 18.42], [2.038, 9.916, 20.238], [7.146, 8.21, 13.656], [9.491, 9.932, 14.235], [5.225, 9.95, 13.417], [4.889, 2.56, 10.624], [6.833, 10.117, 15.243], [9.116, 2.278, 16.711], [3.398, 2.051, 16.9], [1.723, 10.498, 16.498], [0.336, 6.452, 15.781], [10.056, 2.808, 15.375], [8.173, 9.032, 14.944], [9.78, 4.484, 14.962], [0.08, 6.992, 18.062], [3.935, 2.498, 14.724], [5.139, 0.606, 18.414], [2.28, 5.424, 16.872], [9.092, 4.377, 12.781], [8.349, 0.452, 12.002], [8.739, 7.904, 16.167], [0.124, 4.207, 18.215], [6.59, 5.887, 16.419]]}, "structure_after_r2SCAN": {"cell_angstrom": [10.5, 10.5, 29.0], "elements": "O O O O O O Si O O O O Si O Si O O O O O O Si Si O O O Si O O Si Si O O Si O O O Si Si O O O Si O Si O Si O O O O O Si Si Si O O Si Si O Si O Si O Si O O O Si O O O Si O Hf Hf O O Hf O Hf Hf O O Hf O O Hf O O O O O Hf Hf Hf O O O O O O Hf O Hf O O O Hf O Hf O Hf Hf Hf O O Hf O O O O O O Hf O O O O O O O O Hf O O O Hf Hf O O Hf Hf O O O La O O O O La La Al Al O O La O O La O O O La", "tags": "01110010100100101010101110010100001011001011010001100111001001001101110112221122112222222111111122212222122211122111112121111222112112212122211111111111111111111111", "positions_angstrom": [[5.513, 0.102, 5.413], [9.444, 0.658, 9.602], [0.286, 6.006, 12.768], [7.252, 5.549, 14.012], [1.048, 9.253, 6.176], [4.401, 6.578, 8.301], [4.349, 3.645, 9.543], [0.268, 1.223, 5.372], [5.528, 1.559, 13.004], [9.171, 1.807, 7.358], [7.974, 6.078, 5.243], [1.861, 0.649, 11.772], [6.774, 4.021, 6.222], [9.333, 6.546, 7.985], [7.134, 3.38, 11.719], [2.059, 8.61, 8.49], [8.439, 8.841, 10.365], [5.366, 3.629, 8.303], [9.209, 6.522, 9.58], [2.837, 3.448, 8.863], [5.183, 7.636, 9.211], [8.251, 4.642, 6.022], [5.377, 6.586, 12.43], [8.029, 6.563, 11.821], [2.887, 0.617, 12.986], [6.03, 10.327, 8.427], [4.247, 4.987, 6.259], [6.694, 0.197, 9.87], [10.263, 1.562, 8.51], [2.462, 8.541, 10.06], [8.074, 7.434, 7.43], [4.642, 2.486, 6.004], [9.298, 1.867, 5.738], [9.106, 3.44, 5.3], [9.48, 2.012, 13.685], [2.879, 0.58, 5.912], [5.695, 2.793, 11.996], [1.47, 6.014, 11.722], [4.71, 0.629, 7.886], [7.489, 8.835, 5.317], [1.863, 2.127, 11.039], [4.408, 0.924, 6.296], [1.641, 7.364, 10.801], [9.487, 0.511, 13.086], [7.22, 0.104, 7.373], [4.372, 5.371, 12.028], [5.75, 8.758, 8.19], [9.016, 5.047, 7.411], [2.831, 7.26, 6.356], [0.357, 0.309, 12.249], [2.229, 10.002, 10.672], [1.318, 0.357, 6.292], [1.547, 7.996, 7.082], [1.599, 3.309, 9.959], [2.905, 5.827, 12.497], [1.313, 4.706, 10.72], [7.268, 7.373, 5.997], [4.265, 6.544, 6.679], [6.508, 7.05, 9.901], [5.257, 3.793, 6.691], [1.049, 0.831, 7.829], [6.904, 6.723, 13.016], [5.643, 7.14, 6.037], [7.098, 10.354, 5.761], [4.377, 5.036, 10.434], [4.092, 8.266, 10.245], [0.276, 7.023, 7.365], [8.239, 10.45, 10.423], [4.751, 3.982, 12.79], [0.234, 2.947, 9.173], [8.124, 0.929, 5.1], [8.033, 7.295, 10.385], [1.01, 1.468, 18.41], [0.032, 1.597, 23.352], [0.033, 6.852, 23.35], [5.285, 2.75, 23.774], [4.167, 0.054, 15.296], [4.842, 2.496, 17.85], [8.786, 8.001, 23.775], [8.783, 9.436, 22.246], [-0.03, 0.206, 19.551], [8.692, 9.488, 20.029], [1.777, 7.999, 23.776], [7.032, 6.853, 23.355], [7.032, 0.347, 21.766], [3.532, 0.347, 21.763], [1.783, 4.186, 22.253], [5.283, 8.001, 23.783], [8.783, 5.559, 23.724], [5.383, 4.65, 20.14], [6.632, 2.171, 18.808], [3.185, 7.33, 19.173], [5.362, 9.659, 16.729], [3.163, 7.134, 17.033], [6.966, 0.28, 19.538], [8.751, 4.301, 20.109], [7.036, 3.074, 21.959], [3.532, 5.598, 21.768], [0.036, 5.59, 21.771], [7.181, 9.704, 17.862], [0.034, 3.064, 21.961], [3.532, 6.849, 23.355], [5.28, 0.309, 23.72], [1.781, 9.434, 22.245], [1.064, 2.427, 15.669], [0.032, 8.314, 21.952], [1.785, 5.557, 23.725], [5.284, 4.19, 22.249], [8.799, 6.853, 19.934], [3.564, 9.328, 19.517], [6.875, 7.1, 18.296], [5.282, 9.438, 22.251], [8.786, 4.188, 22.252], [7.157, 5.663, 19.646], [4.459, 5.651, 17.708], [7.406, 4.57, 17.939], [1.671, 3.232, 17.547], [5.438, 9.403, 20.197], [1.78, 2.746, 23.781], [5.297, 3.292, 16.108], [3.533, 3.072, 21.964], [3.35, 3.439, 18.759], [1.69, 4.795, 20.065], [3.599, 5.322, 19.565], [3.299, 9.22, 17.543], [8.781, 0.307, 23.719], [3.533, 8.321, 21.966], [0.032, 0.34, 21.767], [1.768, 7.965, 15.802], [8.852, 1.42, 19.586], [7.031, 5.6, 21.771], [-0.229, 9.596, 17.883], [8.694, 8.173, 18.305], [8.783, 2.749, 23.778], [5.281, 5.559, 23.723], [4.883, 7.763, 16.062], [7.033, 1.603, 23.348], [-0.144, 5.525, 19.551], [7.032, 8.321, 21.964], [1.781, 0.304, 23.717], [3.532, 1.599, 23.349], [8.55, 2.927, 18.305], [1.726, 9.679, 20.127], [7.072, 8.222, 13.546], [9.376, 9.899, 14.242], [5.086, 9.852, 13.401], [4.817, 2.519, 10.609], [6.639, 10.01, 15.221], [8.864, 2.09, 16.582], [3.159, 1.885, 16.822], [1.474, 10.347, 16.434], [0.093, 6.352, 15.726], [9.852, 2.685, 15.316], [8.025, 8.992, 14.917], [9.606, 4.36, 14.908], [-0.172, 6.824, 18.006], [3.692, 2.372, 14.664], [4.893, 0.452, 18.333], [2.01, 5.274, 16.817], [9.001, 4.321, 12.741], [8.269, 0.378, 11.978], [8.53, 7.791, 16.081], [-0.158, 4.024, 18.095], [6.339, 5.731, 16.325]]}, "run_times": ["melt and quench of 2 cells with the learned potential PET-MAD, 64 runs (164 atoms): 2,437 to 4,564 s each on 4 vCPUs (AMD EPYC, Intel Xeon).", "r²SCAN relaxation, 128 runs (164 atoms): 139 to 1,220 s each on 16 vCPUs (AMD EPYC, Intel Xeon).", "HSE06 single point, 4 runs (164 atoms): 522 to 1,167 s each on 16 vCPUs (AMD EPYC, Intel Xeon)."]}